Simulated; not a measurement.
{"formula": "Ca2BiF", "space_group": "P2_1/c", "property": "lattice thermal conductivity", "of": {"temperature_K": 300}, "method": {"name": "the phonons' Boltzmann equation with three-phonon, four-phonon and isotope scattering, and wave-like tunnelling between branches, on forces from r²SCAN+rVV10", "program": "The DFT code, phono3py 4.13 and FourPhonon 1.3, with our own scripts for the force constants", "known_error": "In our test of r²SCAN near 300 K on 44 crystals that are bonded in three dimensions, it lay typically 13% above single crystals' measured values and 50% above polycrystals', and one in ten was off by a factor of 2."}, "notes": ["The crystal is taken as perfectly ordered, and any mixing of its elements on one kind of site, as in a solid solution, would usually lower the conductivity, and greatly if their masses differ widely.", "The conductivity is a mean over directions, for the perfect lattice as it is at 0 K, whether or not that survives to this temperature.", "The force constants were fitted to the forces in 86 randomly displaced supercells, with Born charges found by perturbation theory with r²SCAN.", "The strongest bonds set the cubic forces' share, which says little of a loosely held atom.", "The carriers' medians are weighted by the heat that each mode carries, and that of the free path needn't be the product of the other two. These medians follow whichever modes still carry the heat, so more scattering can raise them.", "Branches are counted from the lowest at each wavevector.", "The phonons' mesh has 441 wavevectors, and a listed mode's share of the heat is that of all its equivalent wavevectors together. The modes nearest Γ also stand for the longer waves that the mesh misses, so their shares, and those of the lowest frequencies, depend on the mesh.", "Tunnelling between branches is in the conductivity, and is left out of the shares of the heat and of the medians.", "An element's sites are numbered in the order in which the structure lists them.", "Wavevectors q are in the reciprocal axes of the conventional cell.", "The vibrations are calculated without spin–orbit coupling, which can shift them with such heavy atoms.", "The remaining notes are on the crystal's structure and ground state.", "Without spin–orbit coupling, the gap in r²SCAN+rVV10 of a compound of Pb, Bi or Po can be far wider than the real one, as it is in PbTe and Bi₂Te₃.", "With spin–orbit coupling a gap in r²SCAN+rVV10 is usually too narrow, so it needn't be nearer the real one than the gap without."], "structure": {"cell": {"a": 9.001, "b": 6.67, "c": 7.064, "beta": 101.91}, "sites": [["Ca", "4e", 0.0428, 0.2398, 0.3807], ["Ca", "4e", 0.3574, 0.5064, 0.2185], ["Bi", "4e", 0.2821, 0.5113, 0.688], ["F", "4e", 0.0993, 0.0449, 0.6561]], "relaxed_in": "r²SCAN+rVV10", "starting_structure": "a calculated one from the Alexandria database"}, "values": {"conductivity_W_per_m_K": 1.6, "conductivity_by_axis_W_per_m_K": {"a": 1.6, "b": 1.7, "c": 1.4}, "isotopically_pure_conductivity_W_per_m_K": 1.6, "conductivity_in_100_nm_grains_W_per_m_K": 1.1, "conductivity_by_axis_within_one_100_nm_grain_W_per_m_K": {"a": 1.0, "b": 1.1, "c": 1.1}, "frequency_below_which_heat_is_carried_in_100_nm_grains_cm-1": {"50%": 41, "90%": 203}, "percent_of_heat_by_the_lowest_three_branches_in_100_nm_grains": 55, "lattice_thermal_diffusivity_mm2_per_s": 1.1, "isochoric_heat_capacity_MJ_per_m3_K": 1.49, "heat_carriers": {"median_free_path_nm": 36, "median_speed_km_per_s": 2.0, "median_lifetime_ps": 14, "percent_of_heat_capacity_that_carries_half_the_heat": 0.45}, "frequency_below_which_heat_is_carried_cm-1": {"50%": 31, "90%": 171}, "percent_of_heat_by_frequency_cm-1": {"0 to 25": 36, "25 to 50": 35, "50 to 75": 7, "75 to 100": 2, "100 to 125": 2, "125 to 150": 4, "150 to 175": 4, "175 to 200": 3, "200 to 225": 2, "225 to 250": 1, "over 250": 4}, "percent_of_heat_by_branch": {"1": 24, "2": 26, "3": 20, "4": 2, "5": 1, "6": 1, "7 to 48": 26}, "modes_that_carry_the_most_heat": [{"branch": 1, "at": "q = (0, 1/9, 0)", "equivalent_wavevectors": 2, "frequency_cm-1": 12, "speed_km_per_s": 2.1, "lifetime_ps": 180, "percent_of_heat": 4.5}, {"branch": 3, "at": "q = (1/7, 0, 0)", "equivalent_wavevectors": 2, "frequency_cm-1": 25, "speed_km_per_s": 4.5, "lifetime_ps": 38, "percent_of_heat": 4.0}, {"branch": 3, "at": "q = (1/7, 1/9, 0)", "equivalent_wavevectors": 4, "frequency_cm-1": 32, "speed_km_per_s": 3.9, "lifetime_ps": 27, "percent_of_heat": 3.8}, {"branch": 2, "at": "q = (0, 0, 1/7)", "equivalent_wavevectors": 2, "frequency_cm-1": 15, "speed_km_per_s": 2.1, "lifetime_ps": 120, "percent_of_heat": 3.7}, {"branch": 2, "at": "q = (0, 1/9, 0)", "equivalent_wavevectors": 2, "frequency_cm-1": 13, "speed_km_per_s": 2.3, "lifetime_ps": 120, "percent_of_heat": 3.5}, {"branch": 2, "at": "q = (1/7, 0, 0)", "equivalent_wavevectors": 2, "frequency_cm-1": 12, "speed_km_per_s": 2.2, "lifetime_ps": 130, "percent_of_heat": 3.4}, {"branch": 3, "at": "q = (0, 1/9, 0)", "equivalent_wavevectors": 2, "frequency_cm-1": 23, "speed_km_per_s": 3.9, "lifetime_ps": 34, "percent_of_heat": 2.8}, {"branch": 1, "at": "q = (1/7, 1/9, 0)", "equivalent_wavevectors": 4, "frequency_cm-1": 16, "speed_km_per_s": 1.9, "lifetime_ps": 64, "percent_of_heat": 2.3}], "heat_capacity_weighted_anharmonic_linewidth_percent_of_frequency": 3.5, "that_linewidth_without_four_phonon_scattering_percent": 2.3, "cubic_forces_at_classical_thermal_displacements_percent_of_harmonic": 20, "four_phonon_percent_of_heat_carrying_phonons_scattering": 13, "tunnelling_percent_of_conductivity": 11}, "ground_state": {"method": "r²SCAN+rVV10", "program": "dft", "energy_above_hull_meV_per_atom": 18, "magnetic_order": "none"}, "notes_on_the_results": {"notes": ["The conductivity would be 17% higher without four-phonon scattering, and unchanged in the relaxation-time approximation.", "Our own correction for the longest sound waves, which phono3py's mesh samples poorly, gives 15% of the conductivity.", "The grains' walls are taken to scatter every phonon. The conductivity in grains includes 0.18 W/(m K) of tunnelling, which was calculated again with the walls' scattering added to the modes' widths. The values by axis within one grain include tunnelling.", "Tunnelling isn't calculated again for the mean values without four-phonon scattering and with one isotope of each element, but is held at 0.18 W/(m K).", "By the fitted force constants, the lowest optical mode at Γ is 38 cm⁻¹, moving the atoms mostly along c, with 91% of its kinetic energy on Bi; and the lowest mode of the waves that double the cell, at q = (1/2, 0, 0), is 28 cm⁻¹, moving the atoms mostly along c, with 79% of its kinetic energy on Bi and 16% on Ca (13% on Ca1). Under 40 cm⁻¹ the fit can be off by tens of cm⁻¹, and can hide a weak instability. A mode can be low because its atoms are heavy, so these shares needn't show which atom is held most loosely.", "A separate calculation of its harmonic spectrum, by frozen waves, found no imaginary mode at its own wavevectors."]}, "run_times": {"this_property": ["Drawing of randomly displaced supercells: 2 s on 4 vCPUs (Intel Xeon).", "r²SCAN+rVV10 single point, 90 runs: from 10 s (48 atoms, 2×2×2 k-mesh) to 71 s (80 atoms, 12 k-points) on 16 vCPUs (AMD EPYC), summing to 37 min.", "r²SCAN DFPT permittivity and Born charges with their ground state (16 atoms, 60 k-points, further k-points of its own for the field's response): 2.4 min on 16 vCPUs (AMD EPYC).", "phono3py and FourPhonon, phonon Boltzmann transport with three-phonon scattering and randomly sampled four-phonon processes, after a fit of force constants to given forces (16 atoms, 441 three-phonon q-points): 5.0 min on 16 vCPUs (AMD EPYC).", "Together these used 12 vCPU-hours."]}}